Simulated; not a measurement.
{"formula": "SnCl2", "space_group": "Pnma", "property": "the gap and the moments in a hybrid functional", "method": {"name": "a hybrid functional, starting from the crystal as relaxed in r²SCAN+rVV10", "program": "dft", "settings": {"hybrid": "r2SCAN0"}, "run_in": "r²SCAN0", "as_run": ["The DFT code calculated the crystal as relaxed in r²SCAN+rVV10, with no atom moved, in r²SCAN0, which has 25% exact exchange at every range, with the rest of exchange and correlation from r²SCAN."], "in_general": "Bands and any moments are made self-consistent in the hybrid from the ground state's magnetic order, with atoms held and without spin–orbit coupling. The less a crystal screens, the more exact exchange it needs. In our tests against 125 nonmagnetic solids' measured gaps, HSE06 was mostly nearer where PBE0 gave under 5 eV, which averaged 0.5 too wide. PBE0 was nearer above. Beyond 6.5 eV both fell short. The DFT code gives the levels and the moments, and our own scripts find the band edges among them."}, "notes": ["The DFT code calculated the crystal as relaxed in r²SCAN+rVV10, with no atom moved, in r²SCAN0, which has 25% exact exchange at every range, with the rest of exchange and correlation from r²SCAN."], "values": {"band_gap_by_r²SCAN0_in_eV": 4.85}, "structure": {"cell": {"a": 7.828, "b": 4.315, "c": 9.305}, "sites": [["Sn", "4c", 0.2306, 0.25, 0.0708], ["Cl", "4c", 0.0226, 0.25, 0.848], ["Cl", "4c", 0.143, 0.25, 0.4222]], "relaxed_in": "r²SCAN+rVV10", "starting_structure": "a measured one from the Crystallography Open Database"}, "notes_on_the_results": {"notes": ["Band gap (r²SCAN0): 4.85 eV, indirect, from a point near k = (0, 0.33, 0) to the zone-boundary point k = (0.5, 0, 0.5). The least direct gap is 5.11 eV, at a point near k = (0.43, 0, 0.22). r²SCAN+rVV10's own gap is 3.37 eV, and its least direct gap is 3.60 eV. Here k is in the reciprocal axes of the conventional cell."]}, "run_times": {"this_calculation": ["r²SCAN0 single point with band energies (12 atoms, 20 k-points, bands at 6 k-points): 38 s on 16 vCPUs (AMD EPYC)."]}}